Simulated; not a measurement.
{"formula": "AgScP2Se6", "space_group": "P-31c", "property": "large polarons", "method": {"name": "r²SCAN+rVV10, by Fröhlich's model and Feynman's solution of it, from the band masses, the Born charges and the vibrations at Γ, with the response to a field in r²SCAN", "program": "dft", "known_error": "In our tests on six simple semiconductors and halides, the electrons' coupling lay within 20% of the value that follows from measurements in five (listed by Devreese, arXiv:cond-mat/0004497) and was half of it in CuCl (whose measured phonon we took from memory), and holes, edges of d or f bands and compounds of Pb, Bi or Po weren't tested."}, "notes": ["Spin–orbit coupling is left out. Where an edge is made of the levels of Se, other than s levels, it can change that carrier's mass severalfold, and the other values change with the mass.", "Masses are in electron masses, at the polar phonons' energy from each band edge, and α is the Fröhlich coupling. The model leaves out short-range forces, which can trap a carrier whatever its α.", "Here k is in the reciprocal vectors of the cell that is given.", "The remaining notes are on the crystal's structure and ground state.", "r²SCAN+rVV10 puts Cu's and Ag's filled d levels too high, so such a compound's gap is typically 0.6 to 1.1 eV too narrow, and can close."], "caution": "Some of these results are doubtful; see the notes after them.", "structure": {"cell": {"a": 6.465, "c": 13.42}, "sites": [["Ag", "2c", "1/3", "2/3", 0.25], ["Sc", "2a", 0, 0, 0.25], ["P", "4f", "1/3", "2/3", 0.6668], ["Se", "12i", 0.0212, 0.3308, 0.6194]], "relaxed_in": "r²SCAN+rVV10", "starting_structure": "a calculated one from the Materials Project"}, "values": {"electron_frohlich_coupling": null, "electron_polaron_binding_meV": null, "electron_polaron_mass_m_e": null, "hole_frohlich_coupling": null, "hole_polaron_binding_meV": null, "hole_polaron_mass_m_e": null, "mean_longitudinal_polar_phonon_meV": null}, "ground_state": {"method": "r²SCAN+rVV10", "program": "dft", "energy_above_hull_meV_per_atom": 0, "magnetic_order": "none"}, "notes_on_the_results": {"notes": ["A polar vibration is so soft that the coupling depends on small errors in the forces. The lowest polar one lies at 32 cm⁻¹, and its kinetic energy is 62% Ag and 31% Se. Adding (2.5 meV)² to the square of each vibration's energy changes the coupling by more than our limit of 8%.", "ε∞ is 7.61 and ε₀ is 11.9, and 1/ε∞ − 1/ε₀, as a mean over directions, is 0.0444. The longitudinal polar modes that screen most lie between 5 and 56 meV. One mean stands for them only roughly. Of all this, only ε∞ counts as a value.", "Electrons, at a point near k = (0.37, 0.22, 0.04): the conductivity mass is 1.9, and α uses ⟨√m⟩² = 2.7. Summed over the polar modes, α is 2.29, and with a mean phonon of 16 meV the length √(ħ/2mω) is 9.3 Å. The polaron is bound by 38.8 meV, and its mass is 3.1. By direction and band, the masses run from about 1.4 to 4.1 or more, so one mass stands for them only roughly. None of these numbers for the electrons counts as a value, since they rest on that soft vibration, and since in some directions their band turns back short of the energy at which its mass is fitted, which can make the conductivity mass several times too light.", "Holes, at a point near k = (0.17, 0.17, 0.12): the conductivity mass is 1.1, and α uses ⟨√m⟩² = 1.2. Summed over the polar modes, α is 1.56, and with a mean phonon of 17 meV the length √(ħ/2mω) is 13.8 Å. The polaron is bound by 26.4 meV, and its mass is 1.6. By direction and band, the masses run from about 0.74 to 2.4 or more, so one mass stands for them only roughly. None of these numbers for the holes counts as a value, since they rest on that soft vibration, and since in r²SCAN+rVV10 another valley at M, or a flat stretch of the band, lies within 0.05 eV of their edge, and the model leaves that out."]}, "run_times": {"this_property": ["r²SCAN+rVV10 finite-difference Γ-point phonons with their ground state (20 atoms, 48 k-points): 2.5 min on 16 vCPUs (AMD EPYC).", "r²SCAN DFPT permittivity and Born charges with their ground state (20 atoms, 48 k-points, further k-points of its own for the field's response): 80 s on 16 vCPUs (AMD EPYC).", "r²SCAN+rVV10 single point with band energies, 2 runs (20 atoms, 32 k-points): 31 s (bands at 197 k-points) and 54 s (bands at 393 k-points) on 16 vCPUs (AMD EPYC).", "r²SCAN+rVV10 single point with band energies, 5 runs (20 atoms, 32 k-points): from 11 s (bands at 1 k-point) to 30 s (bands at 6 k-points) on 4 vCPUs (AMD EPYC), summing to 97 s.", "Together these used 91 vCPU-minutes."]}}